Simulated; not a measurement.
{"formula": "GdLu(PO4)2", "space_group": "I-4m2", "property": "band gap", "method": {"name": "HSE06, without phonons or spin–orbit coupling", "program": "dft", "known_error": "In our tests on 19 crystals other than halides to which it gave over 6 eV, HSE06 missed the measured gap, mostly an edge of absorption, by 0.65 eV on average, and was usually too narrow."}, "notes": ["HSE06 with spin–orbit coupling isn't set up here for magnets.", "The remaining notes are on the crystal's structure and ground state.", "r²SCAN can choose the wrong magnetic order, or give one to a crystal that really has none."], "caution": "The crystal's structure or ground state is in some doubt; see the notes after the results.", "structure": {"cell": {"a": 6.896, "c": 6.025}, "sites": [["Gd", "2a", 0, 0, 0], ["Lu", "2c", 0, 0.5, 0.25], ["P", "2b", 0, 0, 0.5], ["P", "2d", 0, 0.5, 0.75], ["O", "8i", 0.177, 0, 0.6569], ["O", "8i", 0.3273, 0, 0.0882]], "relaxed_in": "r²SCAN", "starting_structure": "a guess, made by putting other elements into another crystal's structure, and relaxing or resizing it with learned potentials"}, "values": {"band_gap_eV": 7.87, "gap_type": "direct", "valence_top_at": "Γ", "conduction_bottom_at": "Γ", "least_direct_gap_eV": 7.87, "band_gap_with_spin_orbit_eV": null}, "ground_state": {"method": "r²SCAN", "program": "dft", "energy_above_hull_meV_per_atom": 8, "band_gap_eV": 5.34, "magnetic_order": "ferromagnetic", "kind_of_order_is_decided_in_this_method": false}, "notes_on_the_results": {"notes": ["Both edges belong to the minority spin.", "The remaining notes are on the crystal's structure and ground state.", "The magnetic order is undecided, since the lowest states are too close to rank with confidence."]}, "run_times": {"this_property": ["HSE06 single point with band energies (12 atoms, 32 k-points, bands at 3 k-points, spin-polarised): 36 s on 16 vCPUs (Intel Xeon)."]}}